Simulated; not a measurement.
{"formula": "Al2O3", "space_group": "R-3c", "property": "the gap in a hybrid made for molecules, with unscreened exchange at long range", "method": {"name": "a long-range corrected hybrid, starting from the crystal as relaxed in r²SCAN", "program": "dft", "settings": {"hybrid": "CAM-B3LYP"}, "run_in": "CAM-B3LYP", "as_run": ["The DFT code calculated the crystal as relaxed in r²SCAN, with no atom moved, in CAM-B3LYP, which has 19% exact exchange at short range and 65% at long range, with parameters fitted to molecules."], "in_general": "CAM-B3LYP (Yanai et al., 2004) and LC-ωPBE (Vydrov and Scuseria, 2006) lack a crystal's screening. Spin–orbit coupling and zero-point motion are left out. Allowing for those, in our tests CAM-B3LYP's gaps were 1 to 3 eV too wide in semiconductors and main-group oxides, and LC-ωPBE's 4 to 5, reaching 5 and 7 with partly filled d shells. CAM-B3LYP was within about 1 eV in alkali halides and alkaline-earth fluorides. The DFT code gives the levels and the moments. Our own scripts find the band edges, taking levels between the k-mesh's points from a like hybrid of shorter range."}, "notes": ["The DFT code calculated the crystal as relaxed in r²SCAN, with no atom moved, in CAM-B3LYP, which has 19% exact exchange at short range and 65% at long range, with parameters fitted to molecules."], "values": {"band_gap_by_CAM-B3LYP_in_eV": 11.58}, "structure": {"cell": {"a": 4.759, "c": 12.995}, "sites": [["Al", "12c", 0, 0, 0.1481], ["O", "18e", 0.3064, 0, 0.25]], "relaxed_in": "r²SCAN", "starting_structure": "a measured one from the Crystallography Open Database"}, "notes_on_the_results": {"notes": ["Band gap (CAM-B3LYP): 11.58 eV, direct, at Γ. r²SCAN's own gap is 7.14 eV, and direct."]}, "run_times": {"this_calculation": ["CAM-B3LYP single point (10 atoms, 4×4×4 k-mesh): 17 s on 16 vCPUs (Intel Xeon).", "The DFT code, double-range-separated hybrid single point with band energies (10 atoms, 4×4×4 k-mesh, bands at 1 k-point): 14 s on 16 vCPUs (Intel Xeon).", "Together these used 8.3 vCPU-minutes."]}}